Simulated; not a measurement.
{"formula": "KBaAs", "space_group": "P6_3/mmc", "property": "effective masses", "method": {"name": "r²SCAN+rVV10 without spin–orbit coupling or phonons, as the bare bands' conductivity masses, averaged over each edge's carriers at 300 K", "program": "The DFT code and BoltzTraP2 26.3.1", "known_error": "In our tests against HSE06 with spin–orbit coupling, r²SCAN's mean masses were 8% off for the electrons of 12 semiconductors and 13% off for the holes of nine, which were mostly too light."}, "notes": ["A carrier's mass is the harmonic mean over directions.", "The distance to the next band is the least at one k-point, among the states within 0.1 eV of the edge."], "caution": "The crystal's structure or ground state is in some doubt; see the notes after the results.", "structure": {"cell": {"a": 5.668, "c": 7.064}, "sites": [["K", "2a", 0, 0, 0], ["Ba", "2c", "1/3", "2/3", 0.25], ["As", "2d", "1/3", "2/3", 0.75]], "relaxed_in": "r²SCAN+rVV10", "starting_structure": "a calculated one from the Open Quantum Materials Database"}, "values": {"electron_mass_mₑ": 0.36, "electron_masses_by_direction_mₑ": {"in the ab plane": 0.47, "along c": 0.25}, "electron_density_of_states_mass_mₑ": 0.58, "effective_density_of_conduction_states_at_300_K_per_cm3": 1.1e+19, "conduction_bottom_at": "K", "distance_to_the_next_conduction_band_eV": 0.34, "hole_mass_mₑ": 0.27, "hole_masses_by_direction_mₑ": {"in the ab plane": 0.56, "along c": 0.13}, "hole_density_of_states_mass_mₑ": 0.33, "effective_density_of_valence_states_at_300_K_per_cm3": 4.7e+18, "valence_top_at": "Γ", "distance_to_the_next_valence_band_eV": 1.15}, "ground_state": {"method": "r²SCAN+rVV10", "program": "dft", "energy_above_hull_meV_per_atom": 0, "magnetic_order": "none"}, "notes_on_the_results": {"notes": ["The remaining notes are on the crystal's structure and ground state.", "The crystal's relaxation moved far from the starting structure.", "The crystal's relaxation began in space group Pnma with 12 atoms in the primitive cell, and ended within 0.03 Å of the higher symmetry of space group P6_3/mmc.", "At its size, the gap in r²SCAN+rVV10 is typically 20 to 40% too narrow, by our tests, and can be under half the real one."]}, "run_times": {"this_property": ["r²SCAN+rVV10 single point with band energies, 3 runs (6 atoms, 180 k-points): from 15 s (bands at 101 k-points) to 24 s (bands at 117 k-points) on 4 vCPUs (Intel Xeon), summing to 59 s.", "r²SCAN+rVV10 single point with band energies, 3 runs (6 atoms, 180 k-points): from 6 s (bands at 129 k-points) to 13 s (bands at 320 k-points) on 16 vCPUs (Intel Xeon), summing to 32 s.", "BoltzTraP2, band interpolation and Boltzmann transport (6 atoms, 3 bands, 355 irreducible k-points): 16 s on 4 vCPUs (AMD EPYC).", "Together these used 14 vCPU-minutes."]}}